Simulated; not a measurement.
{"formula": "Mg4Pd3Au", "space_group": "R-3m", "property": "surface energy and work function", "of": {"face": "(1 0 -1 1)", "termination": "half a plane of Au, with Mg at 0.49 Å beneath it as cut"}, "method": {"name": "r²SCAN on a slab", "program": "dft", "known_error": "In our r²SCAN tests, work functions were 0.2 eV too low on average and up to 0.7 (37 faces of 16 crystals), and five elements' mean surface energies within 21% of measurement; compounds' are untested."}, "notes": ["The surface stress is rough: in our test on one face of a metal, it went from 0.8 to 1.9 N/m with the mesh and the thickness.", "The cut leaves half of one plane on each side, and a face that ends in a whole plane can have very different values.", "The cut breaks 23.8 Mg–Pd (2.75 to 2.77 Å), 14.9 Mg–Mg (3.14 to 3.23 Å), 11.9 Mg–Au (2.77 to 2.79 Å), 8.9 Pd–Au (3.19 Å) and 5.9 Pd–Pd (3.18 Å) bonds per nm², for the two new faces together.", "The slab is bare and stoichiometric. A learned potential (PET-OMat) chose its cut and starting positions, from which r²SCAN relaxed it. A reconstruction may have been missed, and no other thickness was tried.", "The values leave out spin–orbit coupling."], "structure": {"cell": {"a": 4.502, "c": 22.066}, "sites": [["Mg", "6c", 0, 0, 0.1232], ["Mg", "6c", 0, 0, 0.3734], ["Pd", "3a", 0, 0, 0], ["Pd", "6c", 0, 0, 0.2503], ["Au", "3b", 0, 0, 0.5]], "relaxed_in": "r²SCAN", "starting_structure": "a calculated one from the Alexandria database", "slab": {"atoms": 48, "thickness_A": 11.5, "surface_cell": {"a": 7.8, "b": 9.0, "gamma": 73.2}}}, "values": {"surface_energy_J_per_m2": 1.34, "work_function_eV": 3.88, "tensile_surface_stress_averaged_over_directions_N_per_m": 1.1, "outer_atoms_move_out_from_slab_middle_A": {"Au": -0.24}}, "ground_state": {"method": "r²SCAN", "program": "dft", "energy_above_hull_meV_per_atom": 4, "magnetic_order": "none"}, "notes_on_the_results": {"notes": ["Another cut of this face gives 1.36 J/m², as the mean of its two sides."]}, "run_times": {"this_property": ["The learned potential PET-OMat, first guess at the structure, which DFT may not use (8 atoms): 9 s on 4 vCPUs (AMD EPYC).", "The learned potential PET-OMat, screening and relaxations of candidate slabs, 3 runs (at most 112 atoms): from 23 s (1 face) to 2.0 min (15 faces) on 16 vCPUs, summing to 3.3 min.", "r²SCAN relaxation in a fixed cell, 5 runs (cell with vacuum): from 11 s (16 atoms, 64 k-points, 4 steps) to 43 s (48 atoms, 20 k-points, 4 steps) on 16 vCPUs, summing to 2.3 min.", "r²SCAN single point, 7 runs: from 26 s (32 atoms, 84 k-points, cell with vacuum) to 3.5 min (48 atoms, 42 k-points, cell with vacuum) on 16 vCPUs, summing to 11 min.", "r²SCAN single point, 3 runs: from 27 s (16 atoms, 144 k-points, cell with vacuum) to 58 s (8 atoms, 1,428 k-points) on 4 vCPUs (AMD EPYC), summing to 2.0 min.", "Together these used 4.6 vCPU-hours.", "These runs were for 5 cuts of its faces together."]}}